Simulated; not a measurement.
{"material": "amorphous HfSiO₄ on monolayer WSe₂", "family": "amorphous insulators on monolayer channels", "design": {"channel": "WSe2", "host": "Hf", "guest": "Si", "share": 0.5, "nitrogen": 0}, "what": "one periodic stack of amorphous HfSiO₄ and monolayer WSe₂, with two interfaces", "formula": "Hf21W12H8O88Se24Si21", "method": "A stack is periodic, with one perfect trigonal prismatic sheet of 12 formula units between the two faces of a film of the insulator. The film was melted and quenched alone by the learned potential PET-MAD, with every mass set to 25 u, and four hydrogens on each face, which extra anions balance (two H₂O in an oxide). Restraints kept it within 21 Å, the anions apart, and each hydrogen on an anion near its face. That potential, with D3's dispersion, laid the sheet on the film and set the stack's height. Then r²SCAN+rVV10 relaxed its atoms for up to about eight steps at Γ, and r²SCAN at one other k-point lined up the sheet and the film's middle by the potentials at their atoms. The insulator's edges are medians over 6 cells of the glass alone, which PET-MAD quenched and r²SCAN relaxed. They are from PBE0 with 1/ε∞ of exact exchange, in one snapshot of PET-MAD's zero-point and 300 K vibrations. The sheet is cut from the 2H crystal, as r²SCAN+rVV10 relaxes that. Its edges are the free sheet's in HSE06, each moved as spin–orbit coupling moves r²SCAN's. The code is our DFT code, but for the crystal, the spin–orbit shifts and the glass's ε∞, which are VASP's.", "check_against_measurements": {"summary": "This method failed its check, against 20 barriers for holes by photoemission on MoS₂ and WS₂ of one or more layers. A change of insulator was 1.31 eV off (root mean square), where 0.5 was allowed and predicting no change gives 1.28. The values were 1.0 eV off, and the worst, one each of TiO₂ and ZnO, 2.5 eV. Three changes of channel on silica were 0.95 eV off, against 0.57. Six conduction edges by internal photoemission were from 0.4 eV too low to 1.4 eV too high. These figures are from before hydrogen was tethered to the anions in the melt. The channel's gap, which the barrier for electrons subtracts, is unchecked, as are the density, the permittivity and the bonds.", "properties": {}}, "caveats": ["The barriers rest on the dipoles of the film's faces, which the potential and the assumed amount of hydrogen set, and the standard errors leave that out. The potential feels no long-range field, and nothing keeps a film unpolarised. So a stack's barriers are for the film's middle, between faces whose own can differ by 2 eV. An insulator that is grown on a sheet may meet it quite differently, and its screening of the sheet's gap isn't included.", "A stack has a gap if r²SCAN gives it over 0.3 eV at its one k-point. The others are averaged in, and the mean is unsound if they are the majority.", "By our own rule, a cell is partly crystallised if its cations' strongest Bragg peak is over half a perfect crystal's. Glassy ones have 0.15 to 0.4 of it, and some lie between.", "The hybrid's gaps of these glasses can miss those of real films by about 2 eV either way. Silica's is 9.9 eV against a measured 8.9 (Afanas'ev and Stesmans, 2000).", "The quick quench leaves defects in some films, such as molecules of water, or silicon with under four anions."], "against_photoemission": "This very pair wasn't compared. In the check's SiO₂ on multilayer WSe₂, the insulator's conduction edge over the channel's valence edge is 0.41 eV below one group's measured value. This design may miss by another amount.", "this_stack": {"electron_barrier_ev": 1.121, "hole_barrier_ev": 4.676, "r2scan_gap_at_one_k_point_ev": 2.13}, "mean_of_all_stacks": {"electron_barrier_ev": 1.395, "hole_barrier_ev": 4.403, "percent_with_a_gap": 100.0}, "partly_crystallised": false, "strongest_bragg_peak_of_the_cations": 0.173, "closest_pair_across_without_hydrogen": {"atoms": "Se–O", "angstrom": 3.06}, "hydrogens_on_no_anion": 0, "oxygens_with_two_or_more_hydrogens": 0, "silicons_with_under_four_anions": 0, "quench_ps": 13.8, "structure_from_learned_potential": {"lattice_angstrom": [[11.424, 0.0, 0.0], [-5.712, 9.894, 0.0], [0.0, 0.0, 27.468]], "sites_fractional": [["W", 0.144, 0.65, 0.0527], ["Se", 0.8119, 0.3184, 0.9929], ["Se", 0.8125, 0.318, 0.1142], ["W", 0.3109, 0.9842, 0.0532], ["Se", 0.9776, 0.651, 0.993], ["Se", 0.9787, 0.6516, 0.1138], ["W", 0.1447, 0.1514, 0.0534], ["Se", 0.8109, 0.8165, 0.993], ["Se", 0.8117, 0.8187, 0.1139], ["W", 0.3111, 0.4843, 0.0535], ["Se", 0.9791, 0.1516, 0.9924], ["Se", 0.9781, 0.1513, 0.114], ["W", 0.4783, 0.8174, 0.0531], ["Se", 0.1453, 0.4839, 0.9923], ["Se", 0.1448, 0.4851, 0.114], ["W", 0.4773, 0.3175, 0.0546], ["Se", 0.1453, 0.9851, 0.9926], ["Se", 0.1451, 0.9848, 0.1139], ["W", 0.644, 0.6509, 0.054], ["Se", 0.3125, 0.3177, 0.9933], ["Se", 0.3102, 0.3178, 0.1145], ["W", 0.8125, 0.985, 0.0531], ["Se", 0.4783, 0.6504, 0.9929], ["Se", 0.4775, 0.6521, 0.1142], ["W", 0.6466, 0.1511, 0.0538], ["Se", 0.3117, 0.8179, 0.9923], ["Se", 0.3099, 0.8163, 0.1124], ["W", 0.8116, 0.4844, 0.0537], ["Se", 0.4799, 0.1525, 0.9942], ["Se", 0.4782, 0.1492, 0.1143], ["W", 0.9786, 0.8185, 0.0534], ["Se", 0.6429, 0.483, 0.9944], ["Se", 0.6452, 0.4847, 0.1146], ["W", 0.979, 0.318, 0.0533], ["Se", 0.6455, 0.9848, 0.9927], ["Se", 0.6455, 0.9835, 0.1134], ["O", 0.7017, 0.3184, 0.7177], ["Hf", 0.7407, 0.6093, 0.8441], ["O", 0.0134, 0.4968, 0.811], ["O", 0.9017, 0.3673, 0.5094], ["Hf", 0.9192, 0.9299, 0.3375], ["O", 0.9858, 0.8323, 0.7215], ["Si", 0.4484, 0.976, 0.6877], ["O", 0.7428, 0.6151, 0.4775], ["O", 0.5405, 0.6993, 0.3477], ["O", 0.4843, 0.5945, 0.7516], ["O", 0.497, 0.8822, 0.5327], ["O", 0.2974, 0.6325, 0.2866], ["O", 0.6804, 0.6292, 0.6056], ["O", 0.008, 0.7981, 0.5209], ["Hf", 0.5446, 0.1877, 0.4097], ["Hf", 0.6929, 0.2582, 0.6505], ["Hf", 0.2504, 0.7544, 0.4189], ["O", 0.1864, 0.7394, 0.7793], ["Si", 0.7048, 0.776, 0.63], ["O", 0.1772, 0.4014, 0.7695], ["O", 0.1295, 0.4112, 0.579], ["O", 0.1141, 0.0337, 0.8257], ["O", 0.3881, 0.2939, 0.669], ["O", 0.3295, 0.0501, 0.396], ["O", 0.057, 0.9161, 0.2868], ["Hf", 0.0998, 0.1981, 0.7901], ["Hf", 0.3883, 0.5029, 0.8133], ["O", 0.671, 0.285, 0.3392], ["O", 0.7689, 0.0627, 0.5702], ["O", 0.7503, 0.3715, 0.4245], ["Hf", 0.8489, 0.4956, 0.4865], ["O", 0.2514, 0.5384, 0.8472], ["Si", 0.204, 0.0828, 0.414], ["O", 0.8637, 0.3056, 0.6242], ["Si", 0.7855, 0.5646, 0.6065], ["O", 0.2843, 0.2383, 0.4328], ["Si", 0.3431, 0.852, 0.7849], ["O", 0.5024, 0.3321, 0.3804], ["O", 0.522, 0.1964, 0.4784], ["Si", 0.2672, 0.5457, 0.5898], ["Hf", 0.4486, 0.8276, 0.2695], ["O", 0.6121, 0.9859, 0.3033], ["O", 0.6217, 0.3329, 0.2377], ["O", 0.0305, 0.2798, 0.8399], ["O", 0.6376, 0.5106, 0.7145], ["Hf", 0.3214, 0.5875, 0.3504], ["Si", 0.3627, 0.1961, 0.7142], ["O", 0.3115, 0.6277, 0.5382], ["Hf", 0.2471, 0.9855, 0.3198], ["O", 0.6691, 0.4148, 0.6259], ["Si", 0.1679, 0.8544, 0.5291], ["O", 0.4323, 0.7564, 0.4524], ["O", 0.6219, 0.0615, 0.3992], ["O", 0.2358, 0.826, 0.4827], ["O", 0.9537, 0.6987, 0.8141], ["O", 0.0091, 0.1422, 0.5611], ["O", 0.1726, 0.7692, 0.5755], ["Si", 0.3979, 0.3751, 0.4047], ["O", 0.9082, 0.7859, 0.3902], ["O", 0.7433, 0.7202, 0.7773], ["O", 0.7922, 0.5456, 0.9024], ["O", 0.8449, 0.8235, 0.8576], ["O", 0.8999, 0.6528, 0.6451], ["O", 0.3961, 0.8029, 0.3676], ["O", 0.3823, 0.5196, 0.6115], ["O", 0.7013, 0.4516, 0.8007], ["O", 0.2585, 0.013, 0.5441], ["O", 0.3599, 0.9958, 0.7987], ["O", 0.9673, 0.5937, 0.7294], ["Si", 0.0269, 0.6305, 0.785], ["Si", 0.6145, 0.6809, 0.2963], ["O", 0.3799, 0.1389, 0.8884], ["O", 0.3676, 0.1719, 0.2978], ["O", 0.8318, 0.5389, 0.5554], ["Hf", 0.5425, 0.3377, 0.2996], ["O", 0.8472, 0.8962, 0.6086], ["Si", 0.6385, 0.392, 0.7491], ["Si", 0.9736, 0.6874, 0.3845], ["Si", 0.6366, 0.6478, 0.7337], ["O", 0.1497, 0.7839, 0.6715], ["Si", 0.2285, 0.7629, 0.6277], ["O", 0.935, 0.0413, 0.7668], ["Hf", 0.9461, 0.2814, 0.5644], ["O", 0.1303, 0.7859, 0.3677], ["O", 0.2263, 0.1456, 0.7435], ["O", 0.897, 0.3144, 0.3585], ["O", 0.4852, 0.4955, 0.4434], ["Si", 0.4482, 0.7333, 0.5108], ["Si", 0.1107, 0.4328, 0.8186], ["O", 0.186, 0.5712, 0.3998], ["O", 0.567, 0.1477, 0.5881], ["O", 0.5882, 0.806, 0.6142], ["O", 0.4181, 0.8749, 0.7317], ["Hf", 0.316, 0.1322, 0.822], ["Si", 0.8144, 0.3905, 0.3687], ["Si", 0.6085, 0.6292, 0.4679], ["O", 0.777, 0.7766, 0.3026], ["O", 0.6922, 0.7507, 0.6876], ["O", 0.6064, 0.0539, 0.6696], ["Hf", 0.4405, 0.166, 0.5427], ["O", 0.2396, 0.63, 0.6314], ["O", 0.464, 0.8903, 0.2022], ["Si", 0.8729, 0.9995, 0.5628], ["O", 0.8406, 0.9182, 0.5121], ["Si", 0.9969, 0.7173, 0.6928], ["O", 0.5713, 0.5225, 0.295], ["O", 0.5491, 0.5614, 0.853], ["O", 0.3037, 0.3045, 0.8241], ["O", 0.1218, 0.0544, 0.3625], ["O", 0.5475, 0.6683, 0.515], ["O", 0.4765, 0.274, 0.7583], ["O", 0.0939, 0.9857, 0.4523], ["O", 0.4129, 0.7998, 0.824], ["O", 0.3851, 0.8923, 0.6354], ["Hf", 0.5777, 0.9658, 0.5942], ["Hf", 0.487, 0.4328, 0.621], ["Hf", 0.583, 0.8524, 0.3976], ["O", 0.3196, 0.9, 0.2822], ["O", 0.9833, 0.6374, 0.4398], ["O", 0.8835, 0.5494, 0.3527], ["Hf", 0.9434, 0.881, 0.7867], ["O", 0.3288, 0.4189, 0.3636], ["O", 0.6752, 0.7668, 0.4355], ["Hf", 0.9094, 0.8307, 0.4697], ["O", 0.7873, 0.9716, 0.3755], ["O", 0.3965, 0.0824, 0.6926], ["O", 0.4423, 0.3289, 0.5618], ["O", 0.9225, 0.0999, 0.3034], ["O", 0.5608, 0.7359, 0.2538], ["Hf", 0.7652, 0.1157, 0.3402], ["H", 0.0228, 0.8512, 0.2608], ["H", 0.0024, 0.1736, 0.2893], ["H", 0.4292, 0.9509, 0.1983], ["H", 0.6625, 0.394, 0.211], ["H", 0.3469, 0.7156, 0.84], ["H", 0.9068, 0.8603, 0.8844], ["H", 0.844, 0.5007, 0.9005], ["H", 0.4175, 0.0831, 0.8971]]}, "structure_after_r2scan": {"lattice_angstrom": [[11.424, 0.0, 0.0], [-5.712, 9.894, 0.0], [0.0, 0.0, 27.468]], "sites_fractional": [["W", 0.1315, 0.5823, 0.056], ["Se", 0.7977, 0.2493, 0.995], ["Se", 0.7975, 0.2493, 0.1169], ["W", 0.2963, 0.9143, 0.056], ["Se", 0.9651, 0.5825, 0.9958], ["Se", 0.964, 0.5825, 0.1166], ["W", 0.1313, 0.0831, 0.056], ["Se", 0.7973, 0.7498, 0.9952], ["Se", 0.7974, 0.7495, 0.1168], ["W", 0.2975, 0.416, 0.0562], ["Se", 0.9647, 0.0831, 0.9951], ["Se", 0.9642, 0.0828, 0.1167], ["W", 0.4645, 0.7499, 0.0561], ["Se", 0.1311, 0.4158, 0.9951], ["Se", 0.1309, 0.416, 0.117], ["W", 0.4633, 0.2499, 0.0561], ["Se", 0.1306, 0.9162, 0.995], ["Se", 0.1306, 0.9157, 0.1168], ["W", 0.6308, 0.5828, 0.0559], ["Se", 0.2972, 0.2499, 0.9951], ["Se", 0.2972, 0.2496, 0.1171], ["W", 0.7975, 0.9161, 0.0559], ["Se", 0.464, 0.5828, 0.9952], ["Se", 0.4645, 0.5833, 0.117], ["W", 0.632, 0.0822, 0.0561], ["Se", 0.2976, 0.7488, 0.995], ["Se", 0.297, 0.7482, 0.1168], ["W", 0.7967, 0.4153, 0.0558], ["Se", 0.4644, 0.0822, 0.9959], ["Se", 0.4641, 0.0829, 0.116], ["W", 0.964, 0.7497, 0.0559], ["Se", 0.6294, 0.4151, 0.9951], ["Se", 0.6307, 0.4163, 0.1166], ["W", 0.9643, 0.2498, 0.056], ["Se", 0.6311, 0.9158, 0.9949], ["Se", 0.6319, 0.9158, 0.1168], ["O", 0.7077, 0.3408, 0.7162], ["Hf", 0.7451, 0.6317, 0.8438], ["O", 0.0178, 0.5162, 0.8113], ["O", 0.9025, 0.3845, 0.509], ["Hf", 0.9215, 0.946, 0.3366], ["O", 0.9928, 0.8528, 0.721], ["Si", 0.4539, 0.9954, 0.6862], ["O", 0.7451, 0.6334, 0.4757], ["O", 0.5352, 0.7052, 0.3465], ["O", 0.4899, 0.6177, 0.7501], ["O", 0.5004, 0.9026, 0.5309], ["O", 0.2941, 0.6408, 0.2863], ["O", 0.6848, 0.6486, 0.6051], ["O", 0.0103, 0.8141, 0.52], ["Hf", 0.5468, 0.2019, 0.4098], ["Hf", 0.6966, 0.2759, 0.6499], ["Hf", 0.2518, 0.7681, 0.4179], ["O", 0.191, 0.7577, 0.7787], ["Si", 0.7092, 0.7957, 0.6287], ["O", 0.1806, 0.4229, 0.7686], ["O", 0.133, 0.4339, 0.5765], ["O", 0.1214, 0.0556, 0.8253], ["O", 0.3916, 0.3142, 0.6689], ["O", 0.3317, 0.0643, 0.3955], ["O", 0.0585, 0.9348, 0.2851], ["Hf", 0.107, 0.2193, 0.7894], ["Hf", 0.3932, 0.5259, 0.8121], ["O", 0.6742, 0.2976, 0.3394], ["O", 0.7728, 0.0815, 0.5684], ["O", 0.7511, 0.3881, 0.4245], ["Hf", 0.8496, 0.5121, 0.4862], ["O", 0.2561, 0.558, 0.847], ["Si", 0.2074, 0.098, 0.4135], ["O", 0.8674, 0.3241, 0.6233], ["Si", 0.7896, 0.5839, 0.6066], ["O", 0.2896, 0.2534, 0.4326], ["Si", 0.3471, 0.8725, 0.7836], ["O", 0.5066, 0.3469, 0.3797], ["O", 0.5268, 0.2152, 0.4784], ["Si", 0.2735, 0.5659, 0.5874], ["Hf", 0.4487, 0.8357, 0.272], ["O", 0.6122, 0.976, 0.3138], ["O", 0.6264, 0.3348, 0.2396], ["O", 0.0375, 0.2992, 0.8394], ["O", 0.6411, 0.5312, 0.7129], ["Hf", 0.3175, 0.5957, 0.35], ["Si", 0.369, 0.2155, 0.7139], ["O", 0.3175, 0.6479, 0.5357], ["Hf", 0.2482, 0.0029, 0.3185], ["O", 0.6736, 0.4334, 0.6254], ["Si", 0.1704, 0.8693, 0.5285], ["O", 0.4378, 0.7783, 0.4497], ["O", 0.6259, 0.079, 0.4002], ["O", 0.2366, 0.839, 0.4819], ["O", 0.9602, 0.7203, 0.8144], ["O", 0.0139, 0.1618, 0.56], ["O", 0.1737, 0.7842, 0.5751], ["Si", 0.4016, 0.3897, 0.4037], ["O", 0.9116, 0.8021, 0.3895], ["O", 0.7507, 0.7407, 0.7757], ["O", 0.7929, 0.5747, 0.9037], ["O", 0.8465, 0.8462, 0.8556], ["O", 0.904, 0.6713, 0.6452], ["O", 0.393, 0.8108, 0.3654], ["O", 0.3873, 0.5368, 0.6083], ["O", 0.7082, 0.4757, 0.7993], ["O", 0.2625, 0.0281, 0.543], ["O", 0.3609, 0.0155, 0.7965], ["O", 0.9703, 0.6123, 0.7299], ["Si", 0.0315, 0.65, 0.7855], ["Si", 0.6139, 0.6909, 0.2957], ["O", 0.39, 0.169, 0.8878], ["O", 0.3692, 0.1887, 0.2975], ["O", 0.834, 0.559, 0.5548], ["Hf", 0.547, 0.3502, 0.2988], ["O", 0.8514, 0.9155, 0.6069], ["Si", 0.6446, 0.4141, 0.7482], ["Si", 0.9755, 0.7027, 0.384], ["Si", 0.6421, 0.6694, 0.7327], ["O", 0.1539, 0.7983, 0.6714], ["Si", 0.2329, 0.7805, 0.6271], ["O", 0.9427, 0.0617, 0.7657], ["Hf", 0.9503, 0.3004, 0.5638], ["O", 0.1316, 0.8001, 0.3669], ["O", 0.2318, 0.1622, 0.7425], ["O", 0.9, 0.3298, 0.3608], ["O", 0.4877, 0.5129, 0.4416], ["Si", 0.4534, 0.7549, 0.5081], ["Si", 0.1157, 0.4527, 0.8185], ["O", 0.1854, 0.584, 0.4005], ["O", 0.5709, 0.1672, 0.587], ["O", 0.5928, 0.8259, 0.6122], ["O", 0.4209, 0.8941, 0.73], ["Hf", 0.3239, 0.1542, 0.823], ["Si", 0.8161, 0.4056, 0.3693], ["Si", 0.6122, 0.6491, 0.4647], ["O", 0.7752, 0.7911, 0.3046], ["O", 0.6969, 0.7719, 0.6863], ["O", 0.6118, 0.071, 0.6678], ["Hf", 0.4433, 0.1836, 0.5424], ["O", 0.2494, 0.6504, 0.6298], ["O", 0.4729, 0.9115, 0.2069], ["Si", 0.8775, 0.0192, 0.5613], ["O", 0.8455, 0.938, 0.5105], ["Si", 0.0014, 0.7356, 0.6931], ["O", 0.5757, 0.5341, 0.294], ["O", 0.554, 0.5846, 0.8511], ["O", 0.3126, 0.3274, 0.8205], ["O", 0.1233, 0.0694, 0.3626], ["O", 0.554, 0.6914, 0.5118], ["O", 0.4836, 0.2942, 0.7574], ["O", 0.0982, 0.0016, 0.4523], ["O", 0.4215, 0.822, 0.8214], ["O", 0.3884, 0.9124, 0.6338], ["Hf", 0.5821, 0.9849, 0.5924], ["Hf", 0.4922, 0.452, 0.6213], ["Hf", 0.5857, 0.8708, 0.3923], ["O", 0.3273, 0.9179, 0.2854], ["O", 0.9847, 0.6526, 0.4394], ["O", 0.8848, 0.5639, 0.3525], ["Hf", 0.9511, 0.9028, 0.7867], ["O", 0.3281, 0.4287, 0.3628], ["O", 0.6778, 0.7844, 0.4312], ["Hf", 0.9132, 0.8481, 0.4688], ["O", 0.8033, 0.999, 0.3777], ["O", 0.4079, 0.1068, 0.6904], ["O", 0.4497, 0.3476, 0.5622], ["O", 0.9166, 0.1096, 0.2994], ["O", 0.5605, 0.7455, 0.2531], ["Hf", 0.7728, 0.1328, 0.3411], ["H", 0.0265, 0.8773, 0.2568], ["H", 0.9728, 0.1604, 0.2725], ["H", 0.4367, 0.9695, 0.1994], ["H", 0.6526, 0.3568, 0.2062], ["H", 0.3579, 0.7453, 0.841], ["H", 0.8989, 0.8877, 0.8845], ["H", 0.8665, 0.5589, 0.9101], ["H", 0.4241, 0.1297, 0.9107]]}, "definitions": "The barrier for holes is the channel's valence edge less the insulator's, and that for electrons is the insulator's conduction edge less the channel's. By our own rule, the glass's valence edge passes over one filled level for every 20 anions, which in oxides usually puts it 0.2 to 0.7 eV under the highest, and with nitrogen can put it further. Its conduction edge passes over up to as many empty levels that are spread over fewer than ten atoms.", "run_times": ["r²SCAN and HSE06 on the channel in our DFT code, 2 runs (3 to 12 atoms): 24 to 45 s each on 16 vCPUs (AMD EPYC, Intel Xeon).", "melt, quench and vibrations of the glass with PET-MAD, 6 runs (108 atoms): 848 to 2,033 s each on 4 vCPUs (AMD EPYC, Intel Xeon).", "r²SCAN relaxation of the glass in our DFT code, 6 runs (108 atoms): 125 to 521 s each on 16 vCPUs (AMD EPYC, Intel Xeon).", "levels of the glass in our DFT code, once with HSE06 and twice with dielectric-dependent PBE0, 6 runs (108 atoms): 339 to 556 s each on 16 vCPUs (AMD EPYC).", "melt and quench of the film with PET-MAD, 16 runs (138 atoms): 853 to 2,186 s each on 4 vCPUs (AMD EPYC, Intel Xeon).", "relaxation of the sheet on the film with PET-MAD and D3, 16 runs (174 atoms): 344 to 822 s each on 4 vCPUs (AMD EPYC).", "r²SCAN+rVV10 relaxation of the stack in our DFT code, 16 runs (174 atoms): 112 to 174 s each on 16 vCPUs (AMD EPYC)."]}